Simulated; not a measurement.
{"formula": "V3Mo7", "space_group": "C2/m", "property": "plasma frequency and Fermi velocity", "method": {"name": "r²SCAN", "program": "The DFT code and BoltzTraP2 26.3.1", "known_error": "In our tests on 28 metals, its plasma frequencies missed the measured ones by 13% in the median and were mostly too high, most of all in the magnets Fe and FeSn, at 1.7 and 2.6 times the measured."}, "notes": ["The sums over the Fermi surface are at 300 K, without spin–orbit coupling. The plasma frequency is Drude's, unscreened. All electrons are taken to have one mean free path λ, which isn't calculated. Correlations that make electrons heavier are left out."], "caution": "Some of these results are doubtful; see the notes after them.", "values": {"plasma_frequency_eV": 6.59, "rms_fermi_velocity_1e5_m_per_s": 7.16, "resistivity_times_mean_free_path_1e-16_ohm_m2": 8.6, "lowest_plasma_frequency_eV": 6.47, "highest_plasma_frequency_eV": 6.73, "resistivity_times_mean_free_path_along_best_axis_1e-16_ohm_m2": 8.22, "resistivity_times_mean_free_path_along_worst_axis_1e-16_ohm_m2": 8.82}, "structure": {"cell": {"a": 13.147, "b": 4.382, "c": 5.362, "beta": 105.79}, "sites": [["V", "2a", 0, 0, 0], ["V", "4i", 0.1996, 0, 0.8047], ["Mo", "2c", 0, 0, 0.5], ["Mo", "4i", 0.1999, 0, 0.2971], ["Mo", "4i", 0.3989, 0, 0.0988], ["Mo", "4i", 0.399, 0, 0.6011]], "relaxed_in": "r²SCAN", "starting_structure": "a calculated one from the Alexandria database"}, "ground_state": {"method": "r²SCAN", "program": "dft", "energy_above_hull_meV_per_atom": 7, "magnetic_order": "none"}, "notes_on_the_results": {"notes": ["The plasma frequency is 6.73 eV at 32° from the normal to the bc plane, 6.57 along b and 6.47 at 32° from c, with a root mean square of 6.59.", "The resistivity times λ is 8.22 × 10⁻¹⁶ Ω m² at 35° from the normal to the ab plane, 8.78 at 35° from a and 8.82 along b, with a harmonic mean of 8.60.", "A check of the slopes at some points suggests that the interpolation makes the plasma frequency about 4% too low."]}, "run_times": {"this_property": ["r²SCAN single point with band energies, 18 runs (10 atoms, 324 k-points): from 13 s (bands at 320 k-points) to 33 s (bands at 1,090 k-points) on 16 vCPUs (AMD EPYC), summing to 6.5 min.", "BoltzTraP2, band interpolation and Boltzmann transport, 4 runs (10 atoms): from 15 s (9 bands, 164 irreducible k-points) to 69 s (10 bands, 2,731 irreducible k-points) on 4 vCPUs (AMD EPYC), summing to 2.0 min.", "BoltzTraP2, band interpolation and Boltzmann transport (10 atoms, 10 bands, 8,716 irreducible k-points): 6.3 min on 32 vCPUs (AMD EPYC).", "Together these used 5.2 vCPU-hours."]}}